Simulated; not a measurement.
{"formula": "Tl3MnO6", "space_group": "R-3", "property": "band gap", "method": {"name": "HSE06, without phonons or spin–orbit coupling", "program": "dft", "known_error": "In our tests HSE06 left no gap in two magnets that are measured to have one of about 1 eV or more."}, "notes": ["The calculation keeps the crystal's symmetry, so it could miss a gap that needs orbitals or charges to order, or atoms to pair.", "The remaining notes are on the crystal's structure and ground state.", "Without a U, r²SCAN can turn an insulating oxide or halide with moments into a metal.", "r²SCAN can give a metal moments that are too large, or that the real one lacks, and can choose the wrong order."], "values": {"band_gap_eV": 0.0}, "structure": {"cell": {"a": 9.23, "c": 11.075}, "sites": [["Tl", "18f", 0.0403, 0.2643, 0.2098], ["Mn", "3a", 0, 0, 0], ["Mn", "3b", 0, 0, 0.5], ["O", "18f", 0.0248, 0.1836, 0.8888], ["O", "18f", 0.0327, 0.1897, 0.4068]], "relaxed_in": "r²SCAN", "starting_structure": "a calculated one from the Alexandria database"}, "ground_state": {"method": "r²SCAN", "program": "dft", "energy_above_hull_meV_per_atom": 67, "band_gap_eV": 0.0, "band_gap_with_spin_orbit_eV": 0.0, "magnetic_order": "ferrimagnetic"}, "notes_on_the_results": {"notes": ["Neither spin has a gap at the Fermi level in HSE06."]}, "run_times": {"this_property": ["HSE06 single point with band energies, 2 runs (20 atoms, 54 k-points, bands at 6 k-points, spin-polarised): 1.7 to 2.0 min each on 16 vCPUs (Intel Xeon).", "PBEsol+U single point, 6 runs (20 atoms, 3×3×3 k-mesh, spin-polarised): 6 to 42 s each on 4 vCPUs, summing to 2.4 min.", "PBEsol+U search for the lowest filling of the orbitals (20 atoms, 3×3×3 k-mesh, spin-polarised, light settings): 82 s on 4 vCPUs (Intel Xeon).", "Together these used 73 vCPU-minutes."]}}